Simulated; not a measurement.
{"material": "amorphous SiO₂/largely crystalline HfO₂ with an oxide layer of 75% W and 25% Nb", "family": "dipole layers between amorphous silica and largely crystalline hafnia", "design": {"dopant": "W", "codopant": "Nb", "share": 25}, "added_cations_1e14_per_cm2": {"Nb": 1.81, "W": 5.44}, "method": "Learned potentials made this structure. NEP89 quenched the two films, and PET-MAD relaxed them, and then, with every mass set to 25 u, melted the middle of the stack at 5000 K, held it at 3200 K for 4.5 ps, cooled it to 1400 K in 9 ps and then to 100 K, and relaxed it. r²SCAN at 500 eV (PAW, Γ point, dipole correction) then relaxed it for up to 12 steps, towards 0.12 eV/Å. Atoms tagged 0 stayed where the potentials put them, and those tagged 2 moved as one body. The undoped stacks' and crystalline oxides' values were calculated beforehand in the DFT code, with the same PAW files. A threshold shift is the vacuum step of a blank, which is the same stack with a layer of HfO₂, less this stack's.", "check_against_measurements": "This method missed its check: for six elements, differences between mean shifts were 0.32 V off, where 0.25 was allowed and predicting no change gives 0.44. That supports a large change's direction, and not its size. The other quantities are unchecked. No measured shift was compared for Nb. No measured shift was compared for W.", "limits": "There is no silicon channel, gate metal or fixed charge, and the layer was put at the interface by hand. The potentials have no explicit long-range electrostatics. PET-MAD's energies favour large dipoles more than r²SCAN's do, so it probably exaggerates differences between layers. The slab's free faces can set its gap. The melt's height is fixed by an assumed volume for each oxide, which the added thickness mostly repeats.", "note": "This is one small glass. Its step scatters from glass to glass by 0.6 to 1.2 V, depending on the layer, so only the mean of many is a prediction. A state's shares are as the DFT code divides it among the atoms, and another division would give other shares.", "zero_of_the_shifts": "The blank only adds HfO₂ to HfO₂, which should shift nothing, yet its vacuum step lies 0.26 ± 0.05 V from that of the stack with no layer, for an unknown cause. So the zero of these shifts is unsure by about that much, and those from the blank were mostly more negative than the measured ones. This layer's mean shift is negative from the blank and positive from the stack with no layer, so the calculation doesn't show which way it moves a threshold.", "threshold_shift_of_all_cells_V": {"mean": -0.154, "standard_error": 0.077, "cells": 127, "mean_from_the_stack_with_no_layer": 0.11}, "r2SCAN": {"vacuum_step_hafnia_less_silica_eV": -1.524, "slab_gap_eV": 3.246, "highest_filled_state_shares": {"O": 0.95, "Si": 0.0, "Hf": 0.05, "W": 0.0, "Nb": 0.0}, "lowest_empty_state_shares": {"O": 0.38, "Si": 0.0, "Hf": 0.03, "W": 0.54, "Nb": 0.05}, "threshold_shift_V": 0.517, "largest_force_left_eV_per_angstrom": 0.095, "dopants": {"Nb": {"effective_coordination_number": 4.01, "oxygen_bond_angstrom": 1.882, "share_of_its_oxygens_on_Si": 0.0, "share_of_its_oxygens_on_Hf": 0.44}, "W": {"effective_coordination_number": 4.37, "oxygen_bond_angstrom": 1.819, "share_of_its_oxygens_on_Si": 0.15, "share_of_its_oxygens_on_Hf": 0.5}}, "Si_O_Si_bridges": 45, "oxygens_on_one_Si": 6, "O_O_bonds": 0}, "structure_from_the_learned_potentials": {"cell_angstrom": [10.5, 10.5, 30.0], "elements": "O Si O Si O O O O O O Si O Si O O O O Si O Si O O O Si O O Si O O O O Si Si Si O O Si O Si O O O O O O O Si Si Si O Si O Si Si O Si O O O O Si O Si Si O O O O O O Si O O Hf O O Hf Hf Hf Hf O Hf O O Hf O Hf Hf Hf Hf O Hf O O O Hf O O Hf Hf O O O O O O O O O O O Hf Hf O O O O O Hf O Hf Hf O Hf Hf O O O Hf O O O O O O O Hf O O O O O O O W O W W O O O Nb O W O O O O O O O O O W O O O O O O O Nb O W O", "tags": "0111001110100100101001000110011000001110001100011101000001111011111110112112122221121222211112211221122221221212112122212112111222211211111212111111111111111111111111111111111", "positions_angstrom": [[3.092, 1.121, 7.376], [0.231, 8.772, 11.173], [5.247, 5.854, 9.741], [5.868, 9.07, 10.665], [2.183, 6.984, 5.584], [3.866, 6.94, 7.625], [1.732, 2.194, 9.389], [10.334, 7.679, 10.068], [3.042, 0.931, 11.242], [9.058, 6.115, 8.294], [2.858, 9.926, 10.57], [5.565, 9.463, 7.217], [1.804, 0.98, 8.341], [0.388, 5.16, 10.005], [3.583, 2.873, 5.562], [0.832, 9.074, 6.223], [9.614, 2.072, 9.843], [8.568, 6.41, 6.783], [2.107, 10.108, 9.149], [7.041, 9.083, 7.779], [3.903, 4.361, 7.859], [9.934, 8.499, 12.528], [1.005, 6.893, 7.896], [4.42, 4.039, 6.344], [9.868, 6.897, 5.894], [6.09, 7.692, 11.462], [7.021, 1.188, 11.424], [9.535, 0.22, 5.215], [8.294, 2.97, 7.844], [8.214, 1.623, 17.545], [4.29, 9.224, 10.331], [8.001, 0.454, 5.748], [0.483, 0.132, 5.95], [3.167, 1.306, 5.771], [6.786, 10.088, 5.01], [8.024, 4.979, 6.161], [1.778, 5.176, 10.89], [6.458, 5.208, 12.099], [7.353, 3.9, 11.873], [7.524, 7.674, 7.025], [7.779, 2.079, 5.569], [0.487, 0.898, 7.396], [6.869, 9.012, 9.38], [8.656, 3.851, 12.842], [7.997, 10.326, 7.277], [5.934, 3.531, 6.551], [3.774, 6.914, 5.981], [8.191, 2.648, 9.395], [1.983, 2.169, 10.997], [1.459, 7.805, 14.188], [7.532, 3.424, 6.493], [4.079, 6.172, 12.198], [3.947, 5.738, 8.732], [5.308, 9.598, 5.62], [4.627, 8.132, 5.269], [0.841, 7.464, 6.372], [4.285, 0.281, 5.203], [7.086, 1.507, 9.815], [8.534, 1.03, 12.016], [10.221, 10.171, 10.546], [9.876, 1.123, 11.12], [4.343, 5.45, 5.517], [10.456, 6.43, 9.068], [5.436, 6.214, 11.336], [7.836, 3.932, 10.323], [9.835, 5.652, 14.296], [2.332, 3.704, 11.358], [2.751, 5.834, 9.784], [0.661, 1.76, 11.866], [1.712, 0.873, 5.138], [9.072, 4.249, 14.359], [6.452, 2.543, 12.132], [3.662, 3.166, 22.984], [9.904, 7.601, 14.265], [10.478, 3.146, 19.249], [8.862, 8.412, 24.938], [1.093, 8.542, 19.784], [10.159, 3.161, 24.566], [2.248, 8.414, 23.465], [4.911, 3.162, 24.568], [6.383, 10.162, 23.176], [6.658, 1.613, 19.376], [7.636, 7.809, 14.169], [8.912, 6.661, 22.98], [9.02, 10.206, 20.861], [8.862, 1.414, 24.938], [10.159, 6.661, 24.566], [10.16, 10.161, 24.567], [7.496, 1.412, 23.462], [1.344, 4.663, 19.422], [5.086, 1.228, 20.732], [3.906, 3.029, 20.794], [8.947, 5.53, 17.165], [8.911, 10.16, 22.981], [3.613, 8.415, 24.941], [6.369, 4.933, 19.726], [10.27, 1.43, 21.075], [3.613, 4.918, 24.942], [2.247, 4.915, 23.466], [3.602, 6.478, 20.84], [5.336, 3.196, 19.309], [0.803, 4.912, 24.988], [3.613, 1.415, 24.941], [8.863, 4.913, 24.939], [1.134, 6.664, 23.177], [7.574, 6.934, 19.355], [8.913, 3.162, 22.98], [6.056, 8.411, 24.986], [10.29, 10.125, 19.305], [6.384, 3.161, 23.177], [7.637, 4.38, 15.122], [4.91, 10.161, 24.567], [1.077, 1.35, 19.505], [7.741, 8.414, 21.346], [6.055, 1.411, 24.989], [5.224, 6.818, 19.591], [1.134, 3.162, 23.179], [1.134, 10.164, 23.178], [7.497, 4.912, 23.463], [7.77, 1.436, 21.203], [2.246, 1.413, 23.467], [9.104, 6.756, 20.856], [7.383, 9.977, 19.497], [7.496, 8.412, 23.463], [3.78, 10.176, 20.849], [2.613, 8.404, 21.315], [3.538, 5.138, 18.702], [3.662, 10.163, 22.983], [4.91, 6.661, 24.566], [6.383, 6.661, 23.176], [3.662, 6.665, 22.982], [7.746, 5.071, 21.303], [1.322, 5.134, 17.348], [0.805, 8.412, 24.99], [6.392, 4.909, 17.544], [2.548, 1.353, 21.331], [9.199, 3.244, 20.839], [2.465, 4.77, 21.267], [10.273, 5.095, 20.769], [0.805, 1.411, 24.99], [4.963, 4.851, 21.157], [6.055, 4.911, 24.988], [4.946, 9.401, 19.179], [2.338, 10.152, 19.396], [3.057, 5.469, 16.996], [4.163, 4.078, 16.29], [6.217, 8.425, 19.97], [5.989, 4.432, 15.923], [5.51, 0.963, 17.719], [1.933, 6.708, 19.648], [0.619, 1.361, 17.39], [6.13, 7.958, 15.1], [9.666, 8.089, 16.179], [9.623, 1.633, 16.449], [6.217, 10.322, 11.645], [4.247, 7.891, 14.13], [10.023, 7.361, 19.002], [5.604, 5.969, 15.106], [5.846, 9.925, 15.218], [2.47, 2.913, 19.36], [1.607, 6.098, 12.214], [7.759, 3.352, 19.471], [1.867, 8.941, 11.424], [5.198, 0.959, 15.981], [3.453, 7.141, 16.878], [3.516, 1.004, 15.76], [6.865, 7.775, 16.795], [10.296, 8.446, 21.301], [9.412, 0.293, 15.41], [5.236, 8.568, 21.471], [2.797, 5.564, 14.8], [8.737, 7.186, 17.533], [5.929, 2.529, 15.363], [2.853, 6.81, 13.577], [9.808, 3.088, 15.244]]}, "structure_after_r2SCAN": {"cell_angstrom": [10.5, 10.5, 30.0], "elements": "O Si O Si O O O O O O Si O Si O O O O Si O Si O O O Si O O Si O O O O Si Si Si O O Si O Si O O O O O O O Si Si Si O Si O Si Si O Si O O O O Si O Si Si O O O O O O Si O O Hf O O Hf Hf Hf Hf O Hf O O Hf O Hf Hf Hf Hf O Hf O O O Hf O O Hf Hf O O O O O O O O O O O Hf Hf O O O O O Hf O Hf Hf O Hf Hf O O O Hf O O O O O O O Hf O O O O O O O W O W W O O O Nb O W O O O O O O O O O W O O O O O O O Nb O W O", "tags": "0111001110100100101001000110011000001110001100011101000001111011111110112112122221121222211112211221122221221212112122212112111222211211111212111111111111111111111111111111111", "positions_angstrom": [[3.092, 1.121, 7.376], [0.208, 8.787, 11.143], [5.234, 5.861, 9.742], [5.854, 9.053, 10.66], [2.183, 6.984, 5.584], [3.866, 6.94, 7.625], [1.721, 2.182, 9.4], [10.335, 7.676, 10.053], [3.032, 0.915, 11.244], [9.058, 6.115, 8.294], [2.848, 9.916, 10.566], [5.565, 9.463, 7.217], [1.804, 0.98, 8.341], [0.372, 5.136, 9.973], [3.583, 2.873, 5.562], [0.832, 9.074, 6.223], [9.602, 2.126, 9.88], [8.568, 6.41, 6.783], [2.112, 10.103, 9.14], [7.041, 9.083, 7.779], [3.903, 4.361, 7.859], [9.88, 8.522, 12.479], [1.005, 6.893, 7.896], [4.42, 4.039, 6.344], [9.868, 6.897, 5.894], [6.058, 7.682, 11.477], [7.021, 1.163, 11.41], [9.535, 0.22, 5.215], [8.294, 2.97, 7.844], [8.043, 1.594, 17.351], [4.276, 9.208, 10.331], [8.001, 0.454, 5.748], [0.483, 0.132, 5.95], [3.167, 1.306, 5.771], [6.786, 10.088, 5.01], [8.024, 4.979, 6.161], [1.755, 5.152, 10.856], [6.38, 5.18, 12.096], [7.29, 3.894, 11.826], [7.524, 7.674, 7.025], [7.779, 2.079, 5.569], [0.487, 0.898, 7.396], [6.858, 8.988, 9.38], [8.614, 3.86, 12.761], [7.997, 10.326, 7.277], [5.934, 3.531, 6.551], [3.774, 6.914, 5.981], [8.173, 2.649, 9.39], [1.972, 2.154, 11.008], [1.34, 7.786, 14.166], [7.532, 3.424, 6.493], [4.015, 6.188, 12.177], [3.947, 5.738, 8.732], [5.308, 9.598, 5.62], [4.627, 8.132, 5.269], [0.841, 7.464, 6.372], [4.285, 0.281, 5.203], [7.103, 1.474, 9.801], [8.527, 1.006, 12.014], [10.222, 10.192, 10.505], [9.867, 1.129, 11.12], [4.343, 5.45, 5.517], [10.454, 6.424, 9.058], [5.383, 6.213, 11.34], [7.745, 3.941, 10.272], [9.729, 5.658, 14.266], [2.315, 3.694, 11.356], [2.736, 5.817, 9.768], [0.655, 1.744, 11.881], [1.712, 0.873, 5.138], [8.977, 4.248, 14.292], [6.429, 2.516, 12.099], [3.426, 3.164, 22.834], [9.77, 7.612, 14.206], [10.253, 3.139, 19.108], [8.627, 8.411, 24.789], [0.868, 8.531, 19.65], [9.924, 3.16, 24.417], [2.012, 8.412, 23.316], [4.676, 3.16, 24.419], [6.147, 10.16, 23.027], [6.42, 1.607, 19.228], [7.548, 7.788, 14.084], [8.676, 6.659, 22.831], [8.795, 10.202, 20.716], [8.626, 1.413, 24.789], [9.924, 6.659, 24.417], [9.925, 10.159, 24.418], [7.261, 1.41, 23.313], [1.113, 4.662, 19.27], [4.845, 1.221, 20.572], [3.671, 3.035, 20.642], [8.773, 5.532, 17.051], [8.676, 10.159, 22.832], [3.378, 8.413, 24.792], [6.141, 4.924, 19.578], [10.029, 1.424, 20.933], [3.377, 4.917, 24.793], [2.011, 4.913, 23.317], [3.38, 6.467, 20.689], [5.114, 3.191, 19.179], [0.568, 4.91, 24.839], [3.377, 1.413, 24.792], [8.627, 4.912, 24.79], [0.899, 6.662, 23.028], [7.353, 6.931, 19.217], [8.677, 3.16, 22.831], [5.82, 8.409, 24.837], [10.06, 10.111, 19.171], [6.149, 3.16, 23.028], [7.526, 4.331, 15.033], [4.675, 10.159, 24.418], [0.853, 1.344, 19.37], [7.502, 8.408, 21.196], [5.82, 1.41, 24.84], [5.003, 6.818, 19.449], [0.898, 3.16, 23.03], [0.898, 10.162, 23.029], [7.262, 4.91, 23.314], [7.531, 1.434, 21.052], [2.011, 1.411, 23.317], [8.877, 6.749, 20.719], [7.158, 9.968, 19.352], [7.261, 8.411, 23.314], [3.547, 10.175, 20.698], [2.382, 8.404, 21.166], [3.352, 5.108, 18.605], [3.426, 10.161, 22.833], [4.675, 6.659, 24.417], [6.147, 6.66, 23.026], [3.427, 6.663, 22.833], [7.516, 5.055, 21.15], [1.155, 5.097, 17.205], [0.569, 8.41, 24.841], [6.234, 4.906, 17.406], [2.314, 1.346, 21.184], [8.963, 3.239, 20.682], [2.233, 4.765, 21.114], [10.042, 5.091, 20.621], [0.569, 1.409, 24.841], [4.733, 4.854, 21.013], [5.82, 4.909, 24.839], [4.716, 9.395, 19.016], [2.114, 10.144, 19.251], [2.903, 5.432, 16.886], [4.037, 4.052, 16.198], [5.984, 8.428, 19.816], [5.849, 4.414, 15.778], [5.294, 0.984, 17.554], [1.727, 6.705, 19.49], [0.454, 1.325, 17.269], [6.008, 7.975, 14.962], [9.536, 8.092, 16.118], [9.478, 1.585, 16.294], [6.21, 10.303, 11.636], [4.116, 7.919, 14.092], [9.807, 7.334, 18.892], [5.503, 5.953, 14.964], [5.791, 9.945, 15.066], [2.241, 2.907, 19.212], [1.542, 6.09, 12.166], [7.536, 3.333, 19.304], [1.845, 8.937, 11.419], [5.049, 0.95, 15.804], [3.296, 7.101, 16.792], [3.378, 0.93, 15.508], [6.664, 7.775, 16.679], [10.068, 8.439, 21.168], [9.302, 0.243, 15.247], [5.012, 8.589, 21.32], [2.69, 5.535, 14.717], [8.536, 7.183, 17.411], [5.762, 2.515, 15.172], [2.733, 6.821, 13.53], [9.717, 3.062, 15.136]]}, "run_times": ["melt and quench of 2 cells with the learned potential PET-MAD, 64 runs (175 atoms): 2,221 to 6,387 s each on 4 vCPUs (AMD EPYC, Intel Xeon).", "r²SCAN relaxation, 128 runs (175 atoms): 112 to 1,471 s each on 16 vCPUs (AMD EPYC, Intel Xeon).", "HSE06 single point, 4 runs (175 atoms): 628 to 1,194 s each on 16 vCPUs (AMD EPYC, Intel Xeon)."]}